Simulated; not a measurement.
{"formula": "PdInF6", "space_group": "P-1", "property": "electronic permittivity and Born charges", "method": {"name": "HSE06 perturbation theory, with the ions held, on the structure from r²SCAN, in its magnetic order", "program": "dft", "known_error": "In our tests of HSE06 on 15 magnetic insulators, beside four in which it gave no value or didn't finish, the electronic permittivity was typically 6% from the measured one, and no crystal's mean error was much over 10%, except in two compounds of Eu, whose values were 20 and 51% too high, but no tested crystal had a moment on a 4d or 5d metal."}, "notes": ["The indices and the reflectance, at normal incidence, hold well below the gap and above the vibrations, and the polarisability is by Clausius and Mossotti's relation. A single permittivity is a mean over directions, and the single index and the reflectance follow from the mean electronic permittivity. The principal indices are listed lowest first, and the birefringence is their spread.", "Tensors have x along a and y in the plane of a and b, and a Born tensor is that of the atom at its site's listed position, with a row for each direction of the field. An element's sites are numbered in the structure's order.", "The structure's stability wasn't tested in HSE06.", "The remaining notes are on the crystal's structure and ground state.", "r²SCAN can choose the wrong magnetic order, or give one to a crystal that really has none."], "caution": "Some of these results are doubtful; see the notes after them.", "values": {"electronic_permittivity": 2.77, "refractive_index": 1.66, "principal_refractive_indices": [1.64, 1.654, 1.698], "birefringence": 0.058, "reflectance_below_the_gap": 0.062, "electronic_polarisability_Å3_per_formula_unit": 9.61, "electronic_permittivity_tensor": [[2.72, 0.02, -0.02], [0.02, 2.7, 0], [-0.02, 0, 2.88]], "born_charges_e": [{"site": "Pd", "mean": 3.02, "tensor": [[2.98, -0.2, 0.07], [0.43, 2.89, -0.07], [0.04, -0.13, 3.18]]}, {"site": "In", "mean": 3.69, "tensor": [[3.5, 0.69, 0.05], [-0.6, 3.58, -0.03], [0.06, -0.01, 4.0]]}, {"site": "F1", "mean": -1.1, "tensor": [[-1.36, -0.37, -0.78], [-0.29, -0.74, -0.35], [-0.75, -0.39, -1.2]]}, {"site": "F2", "mean": -1.1, "tensor": [[-0.6, -0.17, 0.16], [-0.07, -1.5, 0.82], [0.12, 0.81, -1.18]]}, {"site": "F3", "mean": -1.16, "tensor": [[-1.27, 0.29, 0.56], [0.44, -1.0, -0.42], [0.57, -0.35, -1.21]]}]}, "structure": {"cell": {"a": 5.029, "b": 5.09, "c": 5.563, "alpha": 89.71, "beta": 63.46, "gamma": 61.86}, "sites": [["Pd", "1a", 0, 0, 0], ["In", "1g", 0, 0.5, 0.5], ["F", "2i", 0.1456, 0.0948, 0.2445], ["F", "2i", 0.1605, 0.236, 0.7566], ["F", "2i", 0.4917, 0.4103, 0.2561]], "relaxed_in": "r²SCAN", "starting_structure": "a calculated one from the Alexandria database"}, "ground_state": {"method": "r²SCAN", "program": "dft", "energy_above_hull_meV_per_atom": 50, "magnetic_order": "antiferromagnetic"}, "notes_on_the_results": {"notes": ["Where the gap without exact exchange is narrow or closed, as it is here, HSE06's electronic permittivity can be far off.", "The remaining notes are on the crystal's structure and ground state.", "Without a U, the gap in r²SCAN of a compound with moments on an open d shell can be several times too narrow."]}, "run_times": {"this_property": ["HSE06 single point (16 atoms, 36 k-points, spin-polarised): 46 s on 16 vCPUs (Intel Xeon).", "HSE06 DFPT permittivity and Born charges with their ground state (16 atoms, 36 k-points, further k-points of its own for the field's response, spin-polarised): 9.8 min on 32 vCPUs (Intel Xeon).", "Together these used 5.4 vCPU-hours."]}}